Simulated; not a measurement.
{"formula": "Ta2Pd", "space_group": "Fmmm", "property": "Bader charges", "method": {"name": "r²SCAN, with Bader's analysis of the density", "program": "our DFT code", "known_error": "In our tests on over 100 crystals, our DFT code's and VASP's mean charges of an element differed by 0.01 e in the median, and by about 0.3 e at most, in perchlorates, where our DFT code's match a calculation with all the electrons."}, "notes": ["A Bader charge is not an oxidation state: in a salt it's usually smaller, and in an alloy it also counts how the atoms share the space.", "Our own script averages the atoms' charges, and gives any maximum of the density on a bond between two like atoms of a non-metal or metalloid to those atoms.", "Electrons between the atoms, as in an electride, count as an atom's unless the density has a maximum there.", "The values leave out spin–orbit coupling."], "values": {"mean_charges_e": {"Ta": 0.45, "Pd": -0.9}, "mean_basin_volumes_Å3": {"Ta": 16.2, "Pd": 17.8}}, "structure": {"cell": {"a": 3.647, "b": 4.288, "c": 12.846}, "sites": [["Ta", "8i", 0, 0, 0.3368], ["Pd", "4a", 0, 0, 0]], "relaxed_in": "r²SCAN", "starting_structure": "a calculated one, made by putting other elements into a structure from the Materials Project or the Crystallography Open Database and relaxing it with the learned potential PET-OMat"}, "ground_state": {"method": "r²SCAN", "program": "our DFT code", "energy_above_hull_meV_per_atom": 36, "magnetic_order": "none"}, "notes_on_the_results": {"notes": ["The remaining notes are on the crystal's structure and ground state.", "The crystal lies 36 meV per atom above another structure of this formula, one from OQMD in space group P4/nmm."]}, "run_times": {"this_property": ["Our DFT code, r²SCAN single point with Bader charges (3 atoms, 4,608 k-points): 26 s on 4 vCPUs (AMD EPYC)."]}}